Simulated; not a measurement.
{"film": "amorphous Ga–Zn oxide (Ga:Zn = 2:1)", "defect": "one H in an oxygen vacancy", "method": "Plane-wave PAW DFT in VASP 6.6.1, with the potentials In_d, Ga_d_GW, Zn, O and H, at 450 eV, in a periodic amorphous cell of about 72 metal atoms, made self-consistent at the one k-point (¼, ¼, ¼). Each run begins with a rough one in PBEsol, which in a charged cell gives a BRMIX warning, as it starts from neutral atoms. Every run is a single point at a structure that r²SCAN relaxed in our DFT code, in a cell that a learned potential had quenched. A defect's structure is a minimum from a search about one site. It needn't be the lowest there, nor its charge the stable one. The cell has one defect for about 100 O, and a uniform background cancels any charge. Its O are matched to the perfect film's by the least movement, which also names any vacant site, and a distance from the defect is from the nearest of that site and its H. r²SCAN and LAK are meta-GGAs, and HSE06 is a screened hybrid. A hyperfine coupling, as ESR or ENDOR sees it, is between the cell's one unpaired electron and a nucleus, with the atoms at rest, scalar relativity and no spin–orbit coupling. It has an isotropic (Fermi contact) part and a dipolar one, and its principal values include both. The core's polarisation is included for O, and left out for the metals. The nuclear g-factors are 5.586 for ¹H, −0.758 for ¹⁷O, 1.231 for ¹¹⁵In, 1.344 for ⁶⁹Ga and 0.350 for ⁶⁷Zn, from PySCF's table. An atom's spin is that within its own sphere, so the atoms' spins add up to less than one, and H's small sphere holds only about 37% of a neutral H atom's. The spread is the share of the atoms over which the spin lies, by the participation ratio of their spins' sizes. The pattern's standard deviation is that in field of all the ESR lines together, resolved splittings included, from the couplings of all the cell's In, Ga and H, taken as those isotopes, over all directions, at a g of 2 and in a much greater field. It isn't one line's width, and where one nucleus gives most of it, ESR may see separate lines. In, Ga and Zn count as bonded to O within 2.65, 2.35 and 2.5 Å, and to H within 2.45, 2.2 and 2.25, and H to O within 1.3.", "film's_making": "The film is modelled by 8 cubic, periodic and stoichiometric cells of 168 atoms, with no surface and no hydrogen of their own. A learned potential cooled each from a melt, at 10 K/ps from 1,900 to 700 K, at no pressure. r²SCAN relaxed the cells to zero pressure, though a cube keeps a shear stress of about 1 GPa, and aged them: it put a vacancy (neutral, and +2) or a proton at each O, or a hydride beside each metal atom, relaxed, undid that and relaxed again, and kept any form that was over 0.04 eV lower with no O–O or metal–metal bond. A wider search can still find lower ones. A sputtered or ALD film isn't made so, and its structure may differ.", "known_errors": "Such a form is almost never the stable one, and many sites have none. Of about 2,100, 99% lay over the mean of the two neighbouring charges in HSE06, and a neutral H atom by 1.7 to 3.2 eV. In eight small radicals in r²SCAN, each element's largest principal values were on average within 3% of those of PySCF with all electrons. In another, whose spin lies in a p orbital of O, r²SCAN's isotropic part there was 50% too large, and HSE06's 4%. At a Zn with spin in its d shell, the core's term that is left out can exceed the isotropic coupling. In six defects' cells in r²SCAN, four k-points moved the largest isotropic coupling by at most 3%, though in three the gap closed, so a larger cell, which wasn't tried, might not hold the electron so. LAK's and HSE06's values are at r²SCAN's structure, and would differ at their own. No second code has repeated a film.", "lab_check": "Against the largest principal values at ten nuclei, of interstitial Zn in ZnSe, H in CaF₂, muonium in MgO and the radicals ZnH, GaO and InO, HSE06's median miss was 5%, with eight within 30%, which passes our bars of 15% and three quarters. r²SCAN's was 5%, and LAK's 6%. But the only Ga and In among them, in GaO and InO, were 46 and 68% too small in HSE06, 30 and 44% in r²SCAN, and 10 and 12% in LAK. We found no measured coupling of a vacancy, or in a film.", "series": "Hyperfine couplings: single H atoms in oxygen vacancies in amorphous Ga–Zn oxide (Ga:Zn = 2:1)", "cell": {"name": "cell 6, site 112", "atoms_with_no_defect": "Ga48 Zn24 O96", "side_Å": 12.84, "film's_density_g/cm³": 5.08}, "charge": "0", "hydrogen_is": "H on metal", "metals_about_the_vacant_site_in_the_perfect_film": "Ga3", "atoms_within_4_Å_of_the_defect_or_described_below,_by_their_numbers_in_this_cell,_xyz_in_Å": "the vacant site: 0.04 0.04 -0.48; H 167: 0.00 0.00 0.00; Ga 39: 0.96 0.38 1.30; Ga 29: -1.64 0.03 -0.71; Ga 1: 0.53 0.18 -2.38; O 122: -0.44 -2.48 -0.02; O 100: 0.63 -1.07 2.36; O 130: -2.47 0.83 0.68; O 114: 0.30 2.74 -0.54; O 113: 2.42 1.20 0.67; O 90: -0.01 1.67 2.29; O 126: 2.30 -0.37 -2.21; Zn 51: -0.72 -2.42 1.87; O 158: -2.58 -1.50 -1.27; Zn 50: -1.83 0.71 2.48; O 165: -0.51 -0.96 -3.43; O 75: -2.43 0.99 -2.27; Ga 25: -0.29 3.22 1.13; O 139: 0.63 1.70 -3.47; Ga 4: 0.88 -3.34 -0.86; Ga 33: 3.37 -1.27 -0.99; Zn 65: -2.44 -0.90 -3.12; O 72: -2.09 -1.38 2.86; Zn 70: 0.39 3.35 -2.32; Zn 55: 2.29 3.09 0.10; Ga 36: -1.88 -3.21 -1.19; O 149: 3.60 -1.16 0.81; Zn 59: -0.17 -2.74 -3.91", "electrons": "one more than O²⁻, OH⁻, H⁻ and H₂ need", "spin's_spread": {"r²SCAN": 0.044, "LAK": 0.043, "HSE06": 0.041}, "atom_with_the_most_spin_in_its_sphere": {"r²SCAN": "Ga 1", "LAK": "Ga 1", "HSE06": "Ga 1"}, "nuclei,_which_are_any_H_and_the_atoms_with_the_most_spin_or_contact_density": [{"nucleus": "¹H of atom 167", "neighbours_(and_how_many_O_each_metal_has)": "Ga at 1.66 Å (3 O), Ga at 1.79 Å (3 O); nearest O at 2.52 and 2.67 Å", "spin_in_s,_p_and_d": {"r²SCAN": "0.034 0.005 0.000", "LAK": "0.031 0.005 0.000", "HSE06": "0.033 0.005 0.000"}, "isotropic_coupling_MHz": {"r²SCAN": 138, "LAK": 124, "HSE06": 130}, "principal_values_MHz": {"r²SCAN": [127, 128, 159], "LAK": [112, 113, 146], "HSE06": [118, 120, 153]}}, {"nucleus": "⁶⁹Ga of atom 1", "neighbours": "O at 1.86, 1.87 and 1.87 Å; nearest metal Ga at 2.75 Å", "from_the_defect_Å": 1.97, "in_the_perfect_film": "O at 1.86, 1.89, 1.90, 2.06 and 2.09 Å; nearest metal Ga at 2.78 Å", "moved_from_there_Å": 1.5, "spin_in_s,_p_and_d": {"r²SCAN": "0.111 0.096 0.005", "LAK": "0.118 0.101 0.004", "HSE06": "0.113 0.099 0.008"}, "isotropic_coupling_MHz": {"r²SCAN": 2185, "LAK": 2318, "HSE06": 2200}, "principal_values_MHz": {"r²SCAN": [2122, 2125, 2307], "LAK": [2248, 2252, 2455], "HSE06": [2133, 2137, 2328]}}, {"nucleus": "⁶⁹Ga of atom 39", "neighbours": "O at 1.79, 1.83 and 1.89 Å; H at 1.66 Å; nearest metal Zn at 3.05 Å", "from_the_defect_Å": 1.66, "in_the_perfect_film": "O at 1.80, 1.86, 1.88 and 1.90 Å; nearest metal Ga at 2.78 Å", "moved_from_there_Å": 0.18, "spin_in_s,_p_and_d": {"r²SCAN": "0.028 0.049 0.011", "LAK": "0.029 0.050 0.010", "HSE06": "0.029 0.051 0.011"}, "isotropic_coupling_MHz": {"r²SCAN": 541, "LAK": 517, "HSE06": 540}, "principal_values_MHz": {"r²SCAN": [505, 509, 609], "LAK": [480, 485, 585], "HSE06": [503, 508, 610]}}, {"nucleus": "¹⁷O of atom 165", "neighbours_(and_how_many_O_each_metal_has)": "Ga at 1.87 Å (3 O), Zn at 1.87 Å (4 O), Zn at 1.96 Å (4 O)", "from_the_defect_Å": 3.17, "in_the_perfect_film": "Ga at 1.83 Å (4 O), Zn at 1.86 Å (4 O), Zn at 1.95 Å (4 O)", "moved_from_there_Å": 0.23, "spin_in_s,_p_and_d": {"r²SCAN": "0.008 0.068 0.000", "LAK": "0.008 0.070 0.000", "HSE06": "0.008 0.067 0.000"}, "isotropic_coupling_MHz": {"r²SCAN": -70.2, "LAK": -72.2, "HSE06": -69.9}, "principal_values_MHz": {"r²SCAN": [-56.5, -56.6, -97.5], "LAK": [-59.0, -59.3, -98.4], "HSE06": [-56.0, -56.2, -97.4]}}, {"nucleus": "⁶⁹Ga of atom 29", "neighbours": "O at 1.80, 1.88 and 1.99 Å; H at 1.79 Å; nearest metal Zn at 2.70 Å", "from_the_defect_Å": 1.7, "in_the_perfect_film": "O at 1.81, 1.85, 1.85 and 1.95 Å; nearest metal Zn at 2.71 Å", "moved_from_there_Å": 0.18, "spin_in_s,_p_and_d": {"r²SCAN": "0.027 0.031 0.012", "LAK": "0.025 0.029 0.012", "HSE06": "0.030 0.034 0.013"}, "isotropic_coupling_MHz": {"r²SCAN": 540, "LAK": 486, "HSE06": 585}, "principal_values_MHz": {"r²SCAN": [511, 515, 593], "LAK": [453, 460, 544], "HSE06": [554, 558, 642]}}, {"nucleus": "¹⁷O of atom 75", "neighbours_(and_how_many_O_each_metal_has)": "Ga at 1.93 Å (4 O), Ga at 1.97 Å (5 O), Ga at 1.99 Å (3 O), Zn at 2.07 Å (4 O)", "from_the_defect_Å": 3.2, "in_the_perfect_film": "Ga at 1.94 Å (4 O), Ga at 1.95 Å (4 O), Ga at 1.99 Å (5 O), Zn at 2.09 Å (4 O)", "moved_from_there_Å": 0.08, "spin_in_s,_p_and_d": {"r²SCAN": "0.006 0.034 0.000", "LAK": "0.006 0.036 0.000", "HSE06": "0.007 0.033 0.000"}, "isotropic_coupling_MHz": {"r²SCAN": -58.0, "LAK": -58.1, "HSE06": -59.1}, "principal_values_MHz": {"r²SCAN": [-51.0, -51.1, -71.8], "LAK": [-51.2, -51.3, -71.9], "HSE06": [-52.1, -52.2, -73.0]}}, {"nucleus": "⁶⁷Zn of atom 59", "neighbours": "O at 1.87, 1.95, 1.97 and 2.04 Å; nearest metal Ga at 2.95 Å", "from_the_defect_Å": 4.42, "in_the_perfect_film": "O at 1.86, 1.94, 1.97 and 2.04 Å; nearest metal Ga at 2.98 Å", "moved_from_there_Å": 0.08, "spin_in_s,_p_and_d": {"r²SCAN": "0.004 0.003 0.001", "LAK": "0.004 0.003 0.001", "HSE06": "0.004 0.003 0.001"}, "isotropic_coupling_MHz": {"r²SCAN": 19.1, "LAK": 16.3, "HSE06": 16.3}, "principal_values_MHz": {"r²SCAN": [18.1, 18.6, 20.7], "LAK": [15.3, 15.8, 17.9], "HSE06": [15.3, 15.7, 17.7]}}], "ESR_pattern's_standard_deviation_mT": {"whole": {"r²SCAN": 92.6, "LAK": 97.0, "HSE06": 93.6}, "without_the_nucleus_that_adds_most": {"r²SCAN": 30.9, "LAK": 28.7, "HSE06": 32.1}}, "run_times": ["r²SCAN single point with spin, and hyperfine couplings, in VASP (168 atoms): 1,747 s on 16 vCPUs (AMD EPYC).", "LAK single point with spin, and hyperfine couplings, in VASP (168 atoms): 2,673 s on 16 vCPUs (Intel Xeon).", "HSE06 single point with spin, and hyperfine couplings, in VASP (168 atoms): 3,186 s on 32 vCPUs (Intel Xeon)."]}